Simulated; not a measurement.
{"formula": "CuZn", "space_group": "Pm-3m", "property": "the elastic constants, and the bulk, shear and Young's moduli, in a hybrid", "method": {"name": "small strains in a hybrid, starting from the crystal as relaxed in r²SCANh", "program": "dft", "run_in": "r²SCANh", "as_run": ["The DFT code strained the relaxed crystal in r²SCANh. Its stresses are corrected for a coarse k-mesh by runs of r²SCAN. r²SCAN has next to no gap there, so that correction is rough. With unscreened exchange a metal's shear constants may be further off."], "in_general": "The crystal is strained slightly along each independent direction, in the hybrid that relaxed it and its own magnetic order. Each cell's atoms are relaxed on a coarse k-mesh, and r²SCAN's change of stress on a fine one corrects for that, except in a magnetic or correlated insulator, or where a strain nearly closes r²SCAN's gap. The moduli are Hill's means at 0 K. The DFT code relaxes the crystal and each strained cell's atoms, and gives the stresses. Our own scripts combine them and fit the constants."}, "caution": "Some of these results are doubtful; see the notes after them.", "values": {"bulk_modulus_in_GPa": 132, "shear_modulus_in_GPa": 42, "Young's_modulus_in_GPa": 115}, "structure": {"cell": {"a": 2.923}, "sites": [["Cu", "1a", 0, 0, 0], ["Zn", "1b", 0.5, 0.5, 0.5]], "relaxed_in": "r²SCANh", "starting_structure": "a measured one from the Crystallography Open Database"}, "notes_on_the_results": {"notes": ["The DFT code strained the relaxed crystal in r²SCANh. Its stresses are corrected for a coarse k-mesh by runs of r²SCAN. r²SCAN has next to no gap there, so that correction is rough. With unscreened exchange a metal's shear constants may be further off.", "Elastic constants in GPa (atoms relaxed under strains of about 2%): C₁₁ = 144, C₁₂ = 126, C₄₄ = 101.", "A polycrystal, by Hill's mean: bulk modulus 132 GPa, shear modulus 42.3 GPa, Young's modulus 115 GPa, Poisson's ratio 0.36. The crystal is so anisotropic that the mean is only a rough guide, since Reuss's and Voigt's bounds put the shear modulus between 20.4 and 64.2 GPa.", "With 2,916 k-points on the coarse mesh in place of 2,048, the bulk and shear moduli are 132 and 44.6 GPa, and single strains' stiffnesses move by up to 23%.", "Held at the hybrid's lattice and not its own, and with its atoms relaxed, r²SCAN gives a bulk modulus of 133 GPa and a shear modulus of 39.5 GPa."], "on_the_method": {"caveats": ["With 2,916 k-points on the coarse mesh in place of 2,048, the bulk and shear moduli are 132 and 44.6 GPa, and single strains' stiffnesses move by up to 23%."]}}, "run_times": {"this_calculation": ["r²SCAN relaxation in a fixed cell for the elastic constants (2 atoms, 28×28×28 k-mesh, 1 step): 16 s on 4 vCPUs (AMD EPYC).", "r²SCAN relaxation in a fixed cell for the elastic constants, 2 runs (2 atoms, 28×28×28 k-mesh, 1 step): 18 to 20 s each on 16 vCPUs (Intel Xeon).", "r²SCANh relaxation in a fixed cell for the elastic constants, 2 runs (2 atoms, 2,048 k-points, 1 step): 1.9 to 2.9 min each on 16 vCPUs (AMD EPYC).", "r²SCAN single point for the elastic constants, 6 runs (2 atoms): from 4 s (2,916 k-points) to 39 s (28×28×28 k-mesh) on 4 vCPUs (AMD EPYC), summing to 98 s.", "r²SCANh single point for the elastic constants, 2 runs (2 atoms, 2,916 k-points): 2.2 min each on 16 vCPUs (AMD EPYC).", "Together these used 2.7 vCPU-hours."]}}